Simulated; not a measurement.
{"formula": "Cu3Co(PO4)4", "space_group": "Pm", "property": "band gap", "method": {"name": "HSE06, without phonons or spin–orbit coupling", "program": "dft", "known_error": "In our tests on 44 magnetic insulators of 3d metals, HSE06 missed the measured gap, mostly an edge of absorption, by 0.7 eV on average, and was usually too wide."}, "notes": ["Whether the gap is direct is judged in the zone of the magnetic cell, which is twice as large as the crystal's primitive cell and folds its bands.", "HSE06 can hold up moments and open a false gap in a compound that is really a metal, as many with one d electron or a mixed valence are.", "The remaining notes are on the crystal's structure and ground state.", "r²SCAN binds monovalent Cu in oxides too weakly against divalent Cu and the metal, by about 0.1 eV for each Cu atom in our test against measurement. So it makes Cu₂O unstable against CuO and Cu, though the real one is stable.", "r²SCAN+U can choose the wrong magnetic order, or give one to a crystal that really has none."], "structure": {"cell": {"a": 5.023, "b": 5.906, "c": 9.932, "beta": 93.37}, "sites": [["Cu", "1a", 0, 0, 0], ["Cu", "1a", 0.2311, 0, 0.5], ["Cu", "1b", 0.5038, 0.5, 0.8791], ["Co", "1b", 0.8253, 0.5, 0.3939], ["P", "1a", 0.42, 0, 0.8046], ["P", "1a", 0.805, 0, 0.2919], ["P", "1b", 0.327, 0.5, 0.5799], ["P", "1b", 0.9561, 0.5, 0.0812], ["O", "1a", 0.1094, 0, 0.326], ["O", "1a", 0.1221, 0, 0.8288], ["O", "1a", 0.4481, 0, 0.6509], ["O", "1a", 0.7739, 0, 0.1375], ["O", "1b", 0.0188, 0.5, 0.2328], ["O", "1b", 0.2736, 0.5, 0.7303], ["O", "1b", 0.62, 0.5, 0.5586], ["O", "1b", 0.6516, 0.5, 0.0527], ["O", "2c", 0.0922, 0.2992, 0.0132], ["O", "2c", 0.1585, 0.3066, 0.5067], ["O", "2c", 0.5775, 0.1986, 0.87], ["O", "2c", 0.6733, 0.2095, 0.3523]], "relaxed_in": "r²SCAN+U (U = 2.3 eV on Co)", "starting_structure": "a calculated one from the Materials Project"}, "values": {"band_gap_eV": 1.26, "gap_type": "direct", "least_direct_gap_eV": 1.26, "sizes_of_the_largest_moments_within_atomic_spheres_μB": {"Co": 3.08, "O": 0.12}}, "ground_state": {"method": "r²SCAN+U", "program": "dft", "energy_above_hull_meV_per_atom": 87, "band_gap_eV": 0.07, "magnetic_order": "antiferromagnetic", "kind_of_order_is_decided_in_this_method": false}, "run_times": {"this_property": ["HSE06 single point with band energies, 2 runs (48 atoms, 18 k-points, spin-polarised): 2.7 min (bands at 4 k-points) and 3.2 min (bands at 5 k-points) on 32 vCPUs (AMD EPYC)."]}}